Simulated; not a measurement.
{"formula": "KV3F9", "space_group": "Amm2", "property": "band gap", "method": {"name": "HSE06, without phonons or spin–orbit coupling", "program": "dft", "known_error": "In our tests HSE06 and r²SCAN disagreed on which magnets are half-metals, as on Co₂MnSi and Co₂FeSi, and we have no test of one spin's gap against measurement."}, "notes": ["HSE06 exaggerates a metal's splitting of the spins, and can make a half-metal of one that really has no such gap, or no moments.", "The calculation keeps the crystal's symmetry, so it could miss a gap that needs orbitals or charges to order, or atoms to pair.", "The remaining notes are on the crystal's structure and ground state.", "r²SCAN+U can choose the wrong magnetic order, or give one to a crystal that really has none.", "With a U, an order of the d orbitals can distort a crystal far more than it really does."], "caution": "The crystal's structure or ground state is in some doubt; see the notes after the results.", "values": {"band_gap_eV": 0.0, "gap_of_one_spin_eV": 8.51, "sizes_of_the_largest_moments_within_atomic_spheres_μB": {"V": 1.79}}, "structure": {"cell": {"a": 3.909, "b": 7.566, "c": 12.944}, "sites": [["K", "2a", 0, 0, 0], ["V", "2b", 0.5, 0, 0.4509], ["V", "4e", 0.5, 0.2486, 0.7022], ["F", "2a", 0, 0, 0.4529], ["F", "2b", 0.5, 0, 0.15], ["F", "2b", 0.5, 0, 0.7495], ["F", "4d", 0, 0.243, 0.1974], ["F", "4e", 0.5, 0.1942, 0.3489], ["F", "4e", 0.5, 0.198, 0.5528]], "relaxed_in": "r²SCAN+U (U = 1 eV on V)", "starting_structure": "a calculated one from the Alexandria database"}, "ground_state": {"method": "r²SCAN+U", "program": "dft", "energy_above_hull_meV_per_atom": 3, "band_gap_eV": 0.0, "magnetic_order": "ferromagnetic"}, "notes_on_the_results": {"notes": ["It is a half-metal in HSE06: the minority spin has a gap of 8.51 eV, with the Fermi level about 6.1 eV above the gap's lower edge.", "In r²SCAN+U it is a half-metal too.", "The remaining notes are on the crystal's structure and ground state.", "The crystal's relaxation began in space group P6/mmm with 13 atoms in the primitive cell, and didn't keep that symmetry.", "The crystal comes out as a metal with its U, which suits insulators: a U favours moments, and an order of charges or orbitals that would open a gap can be missed."]}, "run_times": {"this_property": ["HSE06 single point with band energies, 2 runs (13 atoms, 105 k-points, bands at 8 k-points, spin-polarised): 1.8 to 3.6 min each on 16 vCPUs (Intel Xeon).", "PBEsol+U single point, 2 runs (13 atoms, 16 k-points, spin-polarised): 12 to 17 s each on 4 vCPUs (Intel Xeon).", "PBEsol+U search for the lowest filling of the orbitals (13 atoms, 16 k-points, spin-polarised, light settings): 2.7 min on 4 vCPUs (Intel Xeon).", "Together these used 98 vCPU-minutes."]}}